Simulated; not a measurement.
{"formula": "Na2Ti6O13", "space_group": "C2/m", "property": "the gap in a hybrid made for molecules, with unscreened exchange at long range", "method": {"name": "a long-range corrected hybrid, starting from the crystal as relaxed in r²SCAN", "program": "dft", "settings": {"hybrid": "CAM-B3LYP"}, "run_in": "CAM-B3LYP", "as_run": ["The DFT code calculated the crystal as relaxed in r²SCAN, with no atom moved, in CAM-B3LYP, which has 19% exact exchange at short range and 65% at long range, with parameters fitted to molecules."], "in_general": "CAM-B3LYP (Yanai et al., 2004) and LC-ωPBE (Vydrov and Scuseria, 2006) lack a crystal's screening. Spin–orbit coupling and zero-point motion are left out. Allowing for those, in our tests CAM-B3LYP's gaps were 1 to 3 eV too wide in semiconductors and main-group oxides, and LC-ωPBE's 4 to 5, reaching 5 and 7 with partly filled d shells. CAM-B3LYP was within about 1 eV in alkali halides and alkaline-earth fluorides. The DFT code gives the levels and the moments. Our own scripts find the band edges, taking levels between the k-mesh's points from a like hybrid of shorter range."}, "notes": ["The DFT code calculated the crystal as relaxed in r²SCAN, with no atom moved, in CAM-B3LYP, which has 19% exact exchange at short range and 65% at long range, with parameters fitted to molecules."], "structure": {"cell": {"a": 15.103, "b": 3.727, "c": 9.204, "beta": 98.97}, "sites": [["Na", "4i", 0.4618, 0, 0.2667], ["Ti", "4i", 0.1148, 0, 0.0956], ["Ti", "4i", 0.1655, 0, 0.4356], ["Ti", "4i", 0.227, 0, 0.7696], ["O", "2a", 0, 0, 0], ["O", "4i", 0.0699, 0, 0.2917], ["O", "4i", 0.1262, 0, 0.6141], ["O", "4i", 0.1625, 0, 0.9127], ["O", "4i", 0.2407, 0, 0.2464], ["O", "4i", 0.2974, 0, 0.571], ["O", "4i", 0.3557, 0, 0.8819]], "relaxed_in": "r²SCAN", "starting_structure": "a measured one from the Crystallography Open Database"}, "values": {"band_gap_by_CAM-B3LYP_in_eV": 7.78}, "notes_on_the_results": {"notes": ["Band gap (CAM-B3LYP): 7.78 eV, direct, at a point near k = (1, 0.33, 0). The valence bands are as high at Γ, to within 0.01 eV. r²SCAN's own gap is 3.46 eV, and direct. Here k is in the reciprocal axes of the conventional cell."]}, "run_times": {"this_calculation": ["CAM-B3LYP single point (21 atoms, 25 k-points): 55 s on 16 vCPUs (AMD EPYC).", "The DFT code, double-range-separated hybrid single point with band energies (21 atoms, 25 k-points, bands at 11 k-points): 3.2 min on 16 vCPUs (AMD EPYC).", "Together these used 66 vCPU-minutes."]}}